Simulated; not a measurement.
{"material": "amorphous SiO₂/largely crystalline HfO₂ with an oxide layer of La", "family": "dipole layers between amorphous silica and largely crystalline hafnia", "design": {"dopant": "La", "codopant": null, "share": 50}, "added_cations_1e14_per_cm2": {"La": 7.26}, "method": "Learned potentials made this structure. NEP89 quenched the two films, and PET-MAD relaxed them, and then, with every mass set to 25 u, melted the middle of the stack at 5000 K, held it at 3200 K for 4.5 ps, cooled it to 1400 K in 9 ps and then to 100 K, and relaxed it. r²SCAN at 500 eV (PAW, Γ point, dipole correction) then relaxed it for up to 12 steps, towards 0.12 eV/Å. Atoms tagged 0 stayed where the potentials put them, and those tagged 2 moved as one body. The undoped stacks' and crystalline oxides' values were calculated beforehand in the DFT code, with the same PAW files. A threshold shift is the vacuum step of a blank, which is the same stack with a layer of HfO₂, less this stack's.", "check_against_measurements": "This method missed its check: for six elements, differences between mean shifts were 0.32 V off, where 0.25 was allowed and predicting no change gives 0.44. That supports a large change's direction, and not its size. The other quantities are unchecked.", "limits": "There is no silicon channel, gate metal or fixed charge, and the layer was put at the interface by hand. The potentials have no explicit long-range electrostatics. PET-MAD's energies favour large dipoles more than r²SCAN's do, so it probably exaggerates differences between layers. The slab's free faces can set its gap. The melt's height is fixed by an assumed volume for each oxide, which the added thickness mostly repeats.", "note": "This is one small glass. Its step scatters from glass to glass by 0.6 to 1.2 V, depending on the layer, so only the mean of many is a prediction. A state's shares are as the DFT code divides it among the atoms, and another division would give other shares.", "zero_of_the_shifts": "The blank only adds HfO₂ to HfO₂, which should shift nothing, yet its vacuum step lies 0.26 ± 0.05 V from that of the stack with no layer, for an unknown cause. So the zero of these shifts is unsure by about that much, and those from the blank were mostly more negative than the measured ones.", "threshold_shift_of_all_cells_V": {"mean": -0.573, "standard_error": 0.06, "cells": 127, "mean_from_the_stack_with_no_layer": -0.309}, "r2SCAN": {"vacuum_step_hafnia_less_silica_eV": -1.857, "slab_gap_eV": 4.083, "highest_filled_state_shares": {"Si": 0.03, "O": 0.94, "Hf": 0.0, "La": 0.03}, "lowest_empty_state_shares": {"Si": 0.0, "O": 0.41, "Hf": 0.41, "La": 0.19}, "threshold_shift_V": 1.006, "largest_force_left_eV_per_angstrom": 0.088, "dopants": {"La": {"effective_coordination_number": 5.04, "oxygen_bond_angstrom": 2.413, "share_of_its_oxygens_on_Si": 0.54, "share_of_its_oxygens_on_Hf": 0.62}}, "Si_O_Si_bridges": 38, "oxygens_on_one_Si": 20, "O_O_bonds": 0}, "structure_from_the_learned_potentials": {"cell_angstrom": [10.5, 10.5, 30.0], "elements": "Si O Si O O O O O O Si O O O O Si Si O Si O Si O O O O Si O Si Si O O Si O O Si Si Si O O O Si O Si O O O Si Si Si Si O O O O O O O O O O O Si Si O O Si O O Si O O O O O O O Hf Hf O O Hf O O O Hf O O Hf O Hf O O Hf O Hf O O Hf Hf O O Hf O O Hf O O O O Hf Hf Hf O O O O O Hf O Hf O O O O O O O O Hf Hf O O O Hf Hf Hf O O O O O O Hf Hf O La O O O La O O La O O La O La La O O La La O O", "tags": "00010100001101010001111001111001111101100101001000011001000111011110001111212111112121212121211111221211212122221112212222211211122122121222122211111111111111111111", "positions_angstrom": [[9.522, 5.212, 6.682], [1.116, 10.161, 7.892], [8.882, 2.516, 6.675], [2.264, 9.362, 11.83], [2.77, 6.05, 5.849], [8.245, 2.578, 13.374], [8.828, 3.955, 5.898], [6.67, 3.954, 9.248], [2.35, 8.626, 5.967], [1.227, 9.735, 6.303], [10.249, 5.915, 12.327], [8.998, 4.415, 10.43], [7.623, 1.512, 6.408], [4.168, 8.299, 10.298], [9.323, 7.994, 6.622], [3.413, 4.407, 9.404], [2.025, 3.406, 5.587], [4.542, 7.228, 9.132], [2.175, 1.933, 7.638], [3.428, 9.723, 10.779], [7.131, 9.957, 10.906], [0.753, 1.495, 9.945], [10.339, 0.621, 12.541], [5.944, 7.46, 8.314], [6.15, 8.318, 6.934], [6.384, 2.338, 11.211], [8.885, 5.714, 11.427], [9.9, 7.866, 9.717], [2.933, 0.194, 9.573], [8.635, 5.38, 8.05], [1.447, 2.0, 6.18], [1.576, 7.373, 13.794], [6.489, 0.755, 13.197], [2.304, 7.658, 15.2], [6.683, 2.355, 12.828], [10.371, 1.693, 11.282], [1.71, 0.561, 5.46], [4.282, 3.094, 9.754], [7.444, 4.89, 15.775], [3.375, 7.465, 6.418], [9.518, 6.581, 5.839], [6.067, 10.044, 12.147], [7.717, 8.217, 6.514], [4.337, 5.756, 9.794], [3.365, 7.484, 8.043], [2.111, 4.739, 6.563], [1.559, 3.01, 13.338], [8.258, 4.146, 9.025], [6.875, 0.624, 7.574], [3.033, 4.495, 7.859], [9.944, 7.774, 8.128], [4.643, 10.493, 11.527], [0.497, 2.998, 12.026], [5.924, 9.937, 7.026], [8.842, 2.826, 8.273], [9.595, 9.418, 10.236], [4.935, 7.755, 5.962], [0.576, 4.932, 7.062], [10.242, 9.147, 5.933], [0.774, 7.542, 10.449], [8.372, 10.485, 10.035], [5.824, 2.666, 9.733], [5.98, 1.523, 8.566], [8.704, 7.028, 10.464], [7.293, 6.424, 16.398], [8.881, 1.413, 10.64], [2.978, 6.288, 15.818], [1.67, 0.915, 8.79], [10.326, 1.927, 6.303], [8.086, 10.448, 8.419], [2.116, 4.456, 10.297], [2.408, 4.368, 13.408], [6.464, 8.357, 19.712], [8.65, 9.979, 14.825], [1.361, 4.6, 24.536], [0.529, 2.17, 16.983], [8.366, 6.045, 23.006], [5.709, 3.344, 13.593], [0.038, 6.767, 18.513], [10.148, 7.405, 20.324], [0.428, 2.915, 14.55], [1.42, 0.896, 20.818], [6.609, 2.209, 22.53], [10.098, 0.794, 19.857], [1.354, 2.156, 24.473], [1.141, 7.799, 16.357], [3.11, 3.452, 24.112], [1.348, 6.236, 20.924], [6.611, 3.459, 24.116], [4.442, 3.595, 20.567], [4.864, 9.85, 24.532], [3.31, 0.17, 19.963], [10.108, 7.452, 22.515], [3.125, 7.016, 20.358], [8.091, 0.834, 20.535], [3.038, 1.887, 18.94], [2.734, 0.522, 14.971], [6.642, 10.252, 19.236], [6.614, 10.179, 22.719], [8.367, 9.857, 24.53], [6.115, 2.715, 20.561], [3.114, 4.923, 22.72], [9.135, 2.164, 16.208], [6.729, 6.431, 19.954], [10.11, 10.178, 22.709], [2.565, 1.912, 16.429], [3.109, 2.202, 22.524], [7.531, 9.967, 17.55], [4.864, 0.793, 23.01], [10.114, 8.706, 24.098], [1.362, 0.79, 22.998], [10.103, 2.206, 22.518], [3.172, 9.015, 15.077], [0.693, 0.362, 15.372], [8.514, 6.4, 20.823], [8.362, 2.164, 24.482], [4.864, 6.041, 23.009], [7.117, 4.254, 19.89], [3.115, 8.704, 24.102], [6.624, 7.457, 22.524], [3.118, 7.45, 22.52], [3.116, 10.175, 22.712], [4.858, 4.602, 24.54], [10.037, 2.575, 18.874], [9.76, 9.221, 19.746], [1.363, 7.409, 24.468], [5.003, 0.734, 20.896], [1.532, 5.986, 17.389], [9.475, 1.188, 14.407], [8.374, 7.413, 24.481], [6.613, 4.93, 22.727], [0.417, 0.39, 18.058], [8.362, 0.797, 23.004], [1.363, 6.036, 23.002], [4.447, 1.743, 17.38], [4.857, 2.159, 24.486], [6.243, 1.881, 18.71], [4.869, 7.41, 24.479], [8.363, 4.607, 24.537], [10.113, 4.924, 22.716], [4.904, 6.261, 20.849], [6.619, 8.707, 24.108], [10.109, 3.453, 24.108], [1.365, 9.85, 24.523], [7.749, 3.51, 17.748], [4.656, 10.362, 18.451], [2.654, 8.79, 19.8], [6.047, 8.771, 13.098], [9.739, 9.096, 16.964], [8.581, 7.253, 15.938], [4.686, 0.669, 15.698], [2.321, 3.5, 20.389], [7.204, 6.111, 18.012], [0.836, 4.206, 17.092], [0.239, 8.791, 12.532], [5.244, 3.469, 16.835], [6.294, 9.363, 15.267], [9.204, 4.735, 14.197], [2.861, 5.736, 18.837], [2.502, 1.686, 13.408], [2.129, 6.068, 11.764], [4.872, 4.793, 15.042], [7.8, 5.439, 12.57], [5.91, 7.008, 15.813]]}, "structure_after_r2SCAN": {"cell_angstrom": [10.5, 10.5, 30.0], "elements": "Si O Si O O O O O O Si O O O O Si Si O Si O Si O O O O Si O Si Si O O Si O O Si Si Si O O O Si O Si O O O Si Si Si Si O O O O O O O O O O O Si Si O O Si O O Si O O O O O O O Hf Hf O O Hf O O O Hf O O Hf O Hf O O Hf O Hf O O Hf Hf O O Hf O O Hf O O O O Hf Hf Hf O O O O O Hf O Hf O O O O O O O O Hf Hf O O O Hf Hf Hf O O O O O O Hf Hf O La O O O La O O La O O La O La La O O La La O O", "tags": "00010100001101010001111001111001111101100101001000011001000111011110001111212111112121212121211111221211212122221112212222211211122122121222122211111111111111111111", "positions_angstrom": [[9.522, 5.212, 6.682], [1.116, 10.161, 7.892], [8.882, 2.516, 6.675], [2.282, 9.374, 11.856], [2.77, 6.05, 5.849], [8.184, 2.568, 13.364], [8.828, 3.955, 5.898], [6.67, 3.954, 9.248], [2.35, 8.626, 5.967], [1.227, 9.735, 6.303], [10.225, 5.904, 12.34], [9.002, 4.414, 10.428], [7.623, 1.512, 6.408], [4.158, 8.302, 10.292], [9.323, 7.994, 6.622], [3.41, 4.4, 9.401], [2.025, 3.406, 5.587], [4.542, 7.228, 9.132], [2.175, 1.933, 7.638], [3.421, 9.724, 10.775], [7.123, 9.949, 10.891], [0.739, 1.471, 9.945], [10.267, 0.613, 12.528], [5.944, 7.46, 8.314], [6.15, 8.318, 6.934], [6.372, 2.329, 11.201], [8.876, 5.712, 11.422], [9.9, 7.868, 9.715], [2.923, 0.186, 9.567], [8.635, 5.38, 8.05], [1.447, 2.0, 6.18], [1.561, 7.341, 13.772], [6.454, 0.731, 13.184], [2.196, 7.622, 15.222], [6.629, 2.337, 12.817], [10.342, 1.685, 11.268], [1.71, 0.561, 5.46], [4.28, 3.092, 9.742], [7.339, 4.842, 15.749], [3.375, 7.465, 6.418], [9.518, 6.581, 5.839], [6.04, 10.037, 12.114], [7.717, 8.217, 6.514], [4.323, 5.758, 9.798], [3.365, 7.484, 8.043], [2.111, 4.739, 6.563], [1.503, 2.983, 13.338], [8.258, 4.146, 9.025], [6.875, 0.624, 7.574], [3.033, 4.495, 7.859], [9.944, 7.774, 8.128], [4.638, 10.52, 11.482], [0.476, 2.984, 12.012], [5.924, 9.937, 7.026], [8.842, 2.826, 8.273], [9.593, 9.419, 10.233], [4.935, 7.755, 5.962], [0.576, 4.932, 7.062], [10.242, 9.147, 5.933], [0.776, 7.547, 10.447], [8.366, 10.485, 10.029], [5.821, 2.667, 9.726], [5.98, 1.523, 8.566], [8.708, 7.029, 10.461], [7.115, 6.366, 16.357], [8.855, 1.423, 10.617], [2.842, 6.254, 15.874], [1.67, 0.915, 8.79], [10.326, 1.927, 6.303], [8.086, 10.448, 8.419], [2.112, 4.439, 10.294], [2.379, 4.332, 13.432], [6.285, 8.293, 19.665], [8.549, 9.949, 14.815], [1.151, 4.578, 24.516], [0.41, 2.154, 16.977], [8.156, 6.023, 22.986], [5.63, 3.306, 13.574], [-0.153, 6.765, 18.492], [9.928, 7.378, 20.302], [0.352, 2.888, 14.53], [1.229, 0.866, 20.802], [6.399, 2.187, 22.51], [9.926, 0.777, 19.835], [1.144, 2.134, 24.453], [0.965, 7.747, 16.304], [2.9, 3.43, 24.092], [1.126, 6.236, 20.913], [6.401, 3.437, 24.096], [4.3, 3.543, 20.578], [4.654, 9.828, 24.512], [3.123, 0.147, 19.916], [9.898, 7.43, 22.495], [2.917, 6.994, 20.346], [7.89, 0.824, 20.511], [2.85, 1.866, 18.898], [2.629, 0.477, 14.959], [6.47, 10.189, 19.209], [6.404, 10.157, 22.699], [8.157, 9.835, 24.51], [5.968, 2.654, 20.525], [2.904, 4.901, 22.7], [9.034, 2.124, 16.192], [6.521, 6.354, 19.904], [9.901, 10.156, 22.688], [2.433, 1.879, 16.4], [2.899, 2.18, 22.504], [7.364, 9.927, 17.535], [4.654, 0.771, 22.99], [9.904, 8.684, 24.078], [1.152, 0.768, 22.977], [9.893, 2.184, 22.498], [3.076, 8.974, 15.152], [0.587, 0.315, 15.334], [8.293, 6.376, 20.798], [8.152, 2.142, 24.462], [4.654, 6.019, 22.989], [6.952, 4.202, 19.865], [2.906, 8.682, 24.082], [6.414, 7.435, 22.504], [2.908, 7.428, 22.5], [2.906, 10.153, 22.692], [4.648, 4.58, 24.52], [9.943, 2.569, 18.873], [9.568, 9.203, 19.74], [1.154, 7.387, 24.448], [4.797, 0.692, 20.879], [1.34, 5.96, 17.383], [9.378, 1.15, 14.386], [8.164, 7.391, 24.46], [6.403, 4.907, 22.706], [0.264, 0.37, 18.055], [8.152, 0.775, 22.984], [1.153, 6.014, 22.982], [4.304, 1.706, 17.351], [4.647, 2.137, 24.466], [6.08, 1.831, 18.67], [4.659, 7.388, 24.458], [8.153, 4.585, 24.517], [9.903, 4.901, 22.696], [4.695, 6.242, 20.826], [6.409, 8.685, 24.088], [9.9, 3.431, 24.088], [1.155, 9.828, 24.503], [7.575, 3.456, 17.688], [4.485, 10.331, 18.437], [2.493, 8.758, 19.756], [5.982, 8.746, 13.039], [9.593, 9.076, 16.944], [8.378, 7.255, 15.936], [4.58, 0.643, 15.681], [2.158, 3.484, 20.358], [6.995, 6.056, 17.97], [0.616, 4.216, 17.021], [0.235, 8.803, 12.514], [5.097, 3.433, 16.817], [6.185, 9.3, 15.221], [9.134, 4.727, 14.195], [2.625, 5.668, 18.862], [2.435, 1.652, 13.405], [2.125, 6.052, 11.746], [4.665, 4.72, 14.994], [7.769, 5.443, 12.544], [5.738, 6.928, 15.736]]}, "run_times": ["melt and quench of 2 cells with the learned potential PET-MAD, 64 runs (164 atoms): 2,375 to 5,383 s each on 4 vCPUs (AMD EPYC, Intel Xeon).", "r²SCAN relaxation, 128 runs (164 atoms): 133 to 978 s each on 16 vCPUs (AMD EPYC, Intel Xeon).", "HSE06 single point, 4 runs (164 atoms): 462 to 799 s each on 16 vCPUs (AMD EPYC, Intel Xeon)."]}